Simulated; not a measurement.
{"formula": "Ni2Fe3Sn(PO4)6", "space_group": "R3", "property": "plasma frequency and Fermi velocity", "method": {"name": "r²SCAN+U (U = 2.4 eV on Ni and 2.5 eV on Fe)", "program": "The DFT code and BoltzTraP2 26.3.1", "known_error": "In our tests on 28 metals, its plasma frequencies missed the measured ones by 13% in the median and were mostly too high, most of all in the magnets Fe and FeSn, at 1.7 and 2.6 times the measured."}, "notes": ["BoltzTraP2 interpolated the bands from 226 irreducible k-points. The sums over the Fermi surface are at 300 K, without spin–orbit coupling. The plasma frequency is Drude's, unscreened. All electrons are taken to have one mean free path λ, which isn't calculated. Correlations that make electrons heavier are left out.", "These figures depend on the U, and this method can leave a real Mott insulator metallic.", "These are the figures of the magnetic order that is given, and can change much with that order.", "The remaining notes are on the crystal's structure and ground state.", "r²SCAN+U can choose the wrong magnetic order, or give one to a crystal that really has none."], "caution": "The crystal's structure or ground state is in some doubt; see the notes after the results.", "structure": {"cell": {"a": 8.578, "c": 20.529}, "sites": [["Ni", "3a", 0, 0, 0], ["Ni", "3a", 0, 0, 0.4958], ["Fe", "3a", 0, 0, 0.1415], ["Fe", "3a", 0, 0, 0.3516], ["Fe", "3a", 0, 0, 0.6403], ["Sn", "3a", 0, 0, 0.8541], ["P", "9b", 0.0044, 0.2975, 0.2465], ["P", "9b", 0.0345, 0.6674, 0.4123], ["O", "9b", 0.0057, 0.7993, 0.8083], ["O", "9b", 0.0111, 0.8333, 0.4211], ["O", "9b", 0.0152, 0.2042, 0.3073], ["O", "9b", 0.0171, 0.1836, 0.9231], ["O", "9b", 0.1384, 0.4657, 0.8516], ["O", "9b", 0.1422, 0.675, 0.3527], ["O", "9b", 0.168, 0.6813, 0.7377], ["O", "9b", 0.1676, 0.4883, 0.2372]], "relaxed_in": "r²SCAN+U (U = 2.4 eV on Ni and 2.5 eV on Fe)", "starting_structure": "a calculated one from the Materials Project"}, "values": {"plasma_frequency_eV": 0.78, "rms_fermi_velocity_1e5_m_per_s": 0.99, "resistivity_times_mean_free_path_1e-16_ohm_m2": 85.3, "lowest_plasma_frequency_eV": 0.51, "highest_plasma_frequency_eV": 0.89, "resistivity_times_mean_free_path_along_best_axis_1e-16_ohm_m2": 69.9, "resistivity_times_mean_free_path_along_worst_axis_1e-16_ohm_m2": 152, "spin_polarisation_of_current_percent": -4}, "ground_state": {"method": "r²SCAN+U", "program": "dft", "energy_above_hull_meV_per_atom": 46, "magnetic_order": "ferromagnetic", "kind_of_order_is_decided_in_this_method": false}, "notes_on_the_results": {"notes": ["The plasma frequency is 0.89 eV in the ab plane and 0.51 along c, with a root mean square of 0.78.", "The resistivity times λ is 69.9 × 10⁻¹⁶ Ω m² in the ab plane and 152 along c, with a harmonic mean of 85.3.", "The mean plasma frequency is 0.54 eV for the majority spin and 0.57 eV for the minority spin, which add in squares. In these sums the two spins have 0.22 and 0.07 states per eV and atom, with root-mean-square velocities of 0.79 and 1.41 × 10⁵ m/s. With one relaxation time, the current's spin polarisation is 4%, in favour of the minority spin.", "The remaining notes are on the crystal's structure and ground state.", "The magnetic order is undecided, since the lowest states are too close to rank with confidence.", "The ground state's Fermi level lies about 0.1 eV below a gap of about 2.6 eV, with 1 hole between them for every 36 atoms. A functional without exact exchange, or a high symmetry, can spread out a carrier that the real crystal traps.", "The crystal comes out as a metal with its U, which suits insulators: a U favours moments, and an order of charges or orbitals that would open a gap can be missed."]}, "run_times": {"this_property": ["r²SCAN+U single point with band energies, 7 runs (36 atoms, 6×6×6 k-mesh, spin-polarised): from 90 s (bands at 40 k-points) to 4.8 min (bands at 160 k-points) on 16 vCPUs (AMD EPYC), summing to 25 min.", "BoltzTraP2, band interpolation and Boltzmann transport, 3 runs (36 atoms, 14 bands): from 4 s (40 irreducible k-points) to 4 s (226 irreducible k-points) on 4 vCPUs (AMD EPYC), summing to 12 s.", "Together these used 6.7 vCPU-hours."]}}